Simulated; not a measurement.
{"material": "amorphous SiO₂/largely crystalline HfO₂ with an oxide layer of 75% Dy and 25% Y", "family": "dipole layers between amorphous silica and largely crystalline hafnia", "design": {"dopant": "Y", "codopant": "Dy", "share": 75}, "added_cations_1e14_per_cm2": {"Dy": 5.44, "Y": 1.81}, "method": "Learned potentials made this structure. NEP89 quenched the two films, and PET-MAD relaxed them, and then, with every mass set to 25 u, melted the middle of the stack at 5000 K, held it at 3200 K for 4.5 ps, cooled it to 1400 K in 9 ps and then to 100 K, and relaxed it. r²SCAN in our DFT code at 500 eV (PAW, Γ point, dipole correction) then relaxed it for up to 12 steps, towards 0.12 eV/Å. Atoms tagged 0 stayed where the potentials put them, and those tagged 2 moved as one body. The undoped stacks' and crystalline oxides' values were calculated beforehand in our DFT code, with the same PAW files. A threshold shift is the vacuum step of a blank, which is the same stack with a layer of HfO₂, less this stack's. The learned potential is poor for open 4f shells, so it melted Y in place of Dy, and only the DFT relaxation tells the two apart. There Dy is trivalent, with its 4f electrons held in the core, so their levels are left out of the gap.", "check_against_measurements": "This method missed its check: for six elements, differences between mean shifts were 0.32 V off, where 0.25 was allowed and predicting no change gives 0.44. That supports a large change's direction, and not its size. The other quantities are unchecked. Measured with Dy alone, in other stacks: about −0.25 V from a 1 nm cap, of which an unknown share reached the interface (Van Elshocht et al., Journal of Vacuum Science and Technology B 27, 209, 2009). Measured with Y alone, in other stacks: −0.14 V for 0.1 nm of its oxide, and −0.22 V for 0.7 nm (Zheng et al., IEEE Transactions on Electron Devices, 2022).", "limits": "There is no silicon channel, gate metal or fixed charge, and the layer was put at the interface by hand. The potentials have no explicit long-range electrostatics. PET-MAD's energies favour large dipoles more than r²SCAN's do, so it probably exaggerates differences between layers. The slab's free faces can set its gap. The melt's height is fixed by an assumed volume for each oxide, which the added thickness mostly repeats.", "note": "This is one small glass. Its step scatters from glass to glass by 0.6 to 1.2 V, depending on the layer, so only the mean of many is a prediction. A state's shares are as our DFT code divides it among the atoms, and another division would give other shares.", "caution": "Some of these results are doubtful; see the notes after them.", "zero_of_the_shifts": "The blank only adds HfO₂ to HfO₂, which should shift nothing, yet its vacuum step lies 0.26 ± 0.05 V from that of the stack with no layer, for an unknown cause. So the zero of these shifts is unsure by about that much, and those from the blank were mostly more negative than the measured ones.", "threshold_shift_of_all_cells_V": {"mean": -0.321, "standard_error": 0.068, "cells": 128, "mean_from_the_stack_with_no_layer": -0.056}, "r2SCAN": {"vacuum_step_hafnia_less_silica_eV": -1.125, "slab_gap_eV": 3.846, "highest_filled_state_shares": {"O": 0.95, "Si": 0.02, "Hf": 0.0, "Dy": 0.02, "Y": 0.0}, "lowest_empty_state_shares": {"O": 0.43, "Si": 0.0, "Hf": 0.54, "Dy": 0.03, "Y": 0.0}, "threshold_shift_V": 0.671, "largest_force_left_eV_per_angstrom": 0.084, "dopants": {"Dy": {"effective_coordination_number": 5.59, "oxygen_bond_angstrom": 2.27, "share_of_its_oxygens_on_Si": 0.67, "share_of_its_oxygens_on_Hf": 0.56}, "Y": {"effective_coordination_number": 4.72, "oxygen_bond_angstrom": 2.256, "share_of_its_oxygens_on_Si": 0.64, "share_of_its_oxygens_on_Hf": 0.36}}, "Si_O_Si_bridges": 38, "oxygens_on_one_Si": 20, "O_O_bonds": 0}, "structure_from_the_learned_potentials": {"cell_angstrom": [10.5, 10.5, 29.0], "elements": "O O Si Si Si O O O Si O O Si O O Si O Si O Si Si O O O O O Si O Si O O O O Si O Si Si O O Si O O O O Si O O O O O O Si O O Si O O O O O O Si O Si O Si Si O O O Si Si O O O O O O O Hf O O Hf O Hf O Hf Hf O Hf O Hf Hf O O Hf O O O Hf O O O O O O Hf O O Hf O O Hf O O Hf O Hf O Hf O Hf Hf Hf O Hf O Hf O O O Hf O O O O O O O O O Hf O O Hf O O O Dy O Dy Dy Y Dy Dy O O Dy O O Y O O O O", "tags": "11100011100110011011101000011110000000100010011110101111001111101011100022111121112122111221121122212221122111211111211112212211121212112211111211111111111111111111", "positions_angstrom": [[4.984, 9.369, 13.964], [9.526, 0.888, 10.348], [0.872, 6.454, 10.952], [5.177, 0.056, 6.771], [10.236, 8.836, 7.157], [8.065, 0.122, 8.47], [10.469, 2.669, 12.091], [1.402, 10.234, 10.322], [8.378, 10.145, 16.077], [1.141, 4.42, 7.55], [4.697, 5.555, 5.59], [1.462, 3.299, 11.629], [8.227, 1.535, 12.539], [2.021, 5.082, 5.186], [1.091, 3.98, 5.984], [0.228, 9.957, 12.714], [4.023, 8.804, 15.083], [6.965, 6.523, 6.734], [9.071, 10.037, 9.588], [4.767, 4.199, 9.276], [1.309, 4.957, 11.519], [5.476, 10.496, 8.334], [8.035, 6.808, 9.159], [4.266, 1.364, 6.372], [8.49, 2.088, 6.741], [3.159, 6.142, 5.716], [2.283, 10.496, 5.4], [5.171, 0.962, 9.595], [3.159, 7.364, 14.812], [2.56, 2.982, 12.765], [5.258, 4.714, 10.694], [9.384, 10.019, 6.361], [2.674, 8.983, 5.914], [4.204, 9.258, 6.491], [2.622, 1.268, 6.384], [8.585, 3.684, 6.397], [8.774, 4.814, 7.578], [2.877, 6.382, 7.303], [2.164, 0.982, 9.611], [6.706, 0.15, 6.164], [2.934, 7.616, 5.032], [1.292, 8.655, 6.745], [8.197, 3.303, 10.662], [8.154, 0.487, 6.892], [1.854, 2.555, 5.805], [8.394, 8.945, 10.642], [3.186, 4.538, 9.105], [4.784, 8.406, 16.492], [6.228, 6.817, 14.408], [9.471, 7.399, 6.964], [9.187, 4.91, 15.223], [7.084, 4.106, 5.806], [7.336, 6.847, 11.889], [9.085, 2.152, 11.27], [6.154, 0.769, 10.846], [8.591, 5.606, 13.884], [10.009, 3.853, 5.551], [5.543, 4.683, 7.954], [2.811, 10.025, 12.513], [1.248, 6.4, 9.372], [8.376, 7.28, 10.672], [5.345, 4.903, 16.369], [1.484, 9.484, 11.802], [2.164, 1.002, 7.944], [7.124, 6.009, 13.285], [2.068, 5.464, 8.366], [3.672, 0.693, 10.081], [5.193, 2.585, 9.333], [8.252, 5.368, 16.482], [8.352, 6.4, 7.596], [6.032, 5.204, 6.48], [10.206, 9.215, 8.737], [9.545, 3.303, 22.323], [2.039, 10.163, 21.705], [10.273, 1.818, 20.308], [5.469, 9.248, 19.305], [7.67, 6.774, 18.648], [0.484, 8.55, 19.839], [3.482, 8.564, 22.153], [4.98, 3.706, 19.053], [7.766, 3.27, 18.038], [6.238, 7.331, 20.041], [10.124, 8.647, 23.968], [6.077, 3.627, 21.092], [2.07, 1.568, 23.63], [3.251, 1.527, 21.967], [3.851, 8.583, 18.389], [5.233, 5.7, 21.089], [3.981, 1.944, 18.645], [4.299, 3.345, 22.119], [8.856, 1.384, 22.119], [0.896, 0.073, 19.9], [10.245, 6.611, 18.33], [6.98, 4.719, 22.864], [6.256, 10.498, 20.984], [7.824, 0.931, 16.929], [9.936, 6.997, 22.082], [7.382, 7.71, 23.894], [6.107, 6.583, 22.943], [2.506, 6.778, 17.959], [10.05, 10.138, 21.828], [1.674, 3.519, 21.83], [2.151, 8.615, 23.783], [6.935, 2.127, 22.026], [2.768, 4.948, 16.045], [0.796, 6.89, 23.543], [1.893, 6.779, 21.844], [2.362, 1.689, 20.111], [8.817, 5.0, 18.648], [2.61, 5.062, 19.989], [2.062, 4.994, 23.852], [1.331, 0.0, 16.57], [7.896, 8.826, 20.258], [9.376, 3.291, 15.226], [9.159, 8.361, 18.744], [5.062, 6.705, 18.439], [8.89, 5.207, 22.084], [1.45, 1.555, 15.126], [1.157, 3.425, 19.779], [0.768, 1.498, 17.832], [1.288, 6.71, 19.811], [3.193, 5.14, 22.144], [0.682, 3.352, 23.524], [2.555, 3.387, 18.115], [8.552, 8.506, 22.49], [10.066, 1.386, 23.811], [1.611, 6.783, 16.104], [10.408, 5.084, 20.336], [2.623, 10.223, 18.36], [7.549, 10.3, 22.487], [3.894, 5.042, 17.943], [10.086, 5.177, 23.864], [3.153, 8.036, 20.195], [5.566, 8.355, 21.706], [7.843, 4.458, 20.344], [9.79, 10.246, 18.558], [4.112, 6.73, 23.205], [4.478, 10.488, 22.391], [0.959, 8.52, 16.565], [7.6, 6.799, 21.517], [8.978, 1.685, 18.551], [4.969, 1.465, 20.313], [7.796, 1.024, 19.969], [0.858, 10.236, 23.417], [8.143, 8.738, 16.883], [1.707, 2.443, 10.234], [1.521, 7.804, 11.61], [6.605, 6.966, 16.626], [9.776, 6.624, 11.119], [3.351, 1.094, 13.771], [4.397, 5.377, 14.442], [6.606, 2.792, 16.327], [9.933, 1.03, 13.866], [6.515, 10.459, 12.879], [9.95, 10.486, 15.826], [5.443, 1.767, 13.487], [1.057, 3.318, 16.34], [3.015, 10.015, 15.49], [6.201, 4.652, 13.254], [6.261, 3.046, 11.629], [4.832, 1.782, 16.911], [10.3, 3.686, 18.194], [0.209, 5.474, 15.496], [7.87, 10.238, 14.565]]}, "structure_after_r2SCAN": {"cell_angstrom": [10.5, 10.5, 29.0], "elements": "O O Si Si Si O O O Si O O Si O O Si O Si O Si Si O O O O O Si O Si O O O O Si O Si Si O O Si O O O O Si O O O O O O Si O O Si O O O O O O Si O Si O Si Si O O O Si Si O O O O O O O Hf O O Hf O Hf O Hf Hf O Hf O Hf Hf O O Hf O O O Hf O O O O O O Hf O O Hf O O Hf O O Hf O Hf O Hf O Hf Hf Hf O Hf O Hf O O O Hf O O O O O O O O O Hf O O Hf O O O Dy O Dy Dy Y Dy Dy O O Dy O O Y O O O O", "tags": "11100011100110011011101000011110000000100010011110101111001111101011100022111121112122111221121122212221122111211111211112212211121212112211111211111111111111111111", "positions_angstrom": [[5.22, 9.286, 13.681], [9.659, 0.934, 10.246], [0.964, 6.443, 10.928], [5.177, 0.056, 6.771], [10.236, 8.836, 7.157], [8.065, 0.122, 8.47], [10.638, 2.669, 12.028], [1.51, 10.171, 10.244], [8.739, 10.055, 15.885], [1.141, 4.42, 7.55], [4.697, 5.555, 5.59], [1.626, 3.302, 11.577], [8.418, 1.55, 12.442], [2.021, 5.082, 5.186], [1.091, 3.98, 5.984], [0.241, 9.818, 12.532], [4.376, 8.702, 14.891], [6.965, 6.523, 6.734], [9.108, 10.077, 9.569], [4.773, 4.198, 9.278], [1.401, 4.949, 11.482], [5.476, 10.496, 8.334], [8.084, 6.849, 9.143], [4.266, 1.364, 6.372], [8.49, 2.088, 6.741], [3.159, 6.142, 5.716], [2.283, 10.496, 5.4], [5.218, 0.98, 9.577], [3.498, 7.275, 14.722], [2.745, 2.963, 12.686], [5.283, 4.665, 10.708], [9.384, 10.019, 6.361], [2.674, 8.983, 5.914], [4.204, 9.258, 6.491], [2.622, 1.268, 6.384], [8.585, 3.684, 6.397], [8.774, 4.814, 7.578], [2.877, 6.382, 7.303], [2.239, 0.96, 9.596], [6.706, 0.15, 6.164], [2.934, 7.616, 5.032], [1.292, 8.655, 6.745], [8.37, 3.354, 10.588], [8.154, 0.487, 6.892], [1.854, 2.555, 5.805], [8.423, 9.004, 10.648], [3.195, 4.561, 9.122], [5.276, 8.346, 16.232], [6.562, 6.742, 14.263], [9.471, 7.399, 6.964], [9.59, 4.773, 14.94], [7.084, 4.106, 5.806], [7.466, 6.814, 11.796], [9.256, 2.2, 11.188], [6.278, 0.789, 10.758], [8.935, 5.515, 13.646], [10.009, 3.853, 5.551], [5.543, 4.683, 7.954], [2.851, 9.963, 12.476], [1.238, 6.406, 9.336], [8.485, 7.332, 10.626], [5.77, 4.803, 16.141], [1.566, 9.406, 11.716], [2.164, 1.002, 7.944], [7.428, 5.913, 13.15], [2.068, 5.464, 8.366], [3.743, 0.71, 10.12], [5.216, 2.588, 9.278], [8.702, 5.262, 16.221], [8.352, 6.4, 7.596], [6.032, 5.204, 6.48], [10.206, 9.215, 8.737], [10.184, 3.164, 22.041], [2.678, 10.025, 21.422], [10.889, 1.679, 20.046], [6.048, 9.154, 19.044], [8.286, 6.64, 18.38], [1.014, 8.363, 19.566], [4.121, 8.425, 21.87], [5.565, 3.647, 18.788], [8.322, 3.143, 17.734], [6.852, 7.219, 19.762], [10.762, 8.509, 23.685], [6.725, 3.478, 20.844], [2.709, 1.43, 23.347], [3.89, 1.388, 21.684], [4.409, 8.494, 18.137], [5.874, 5.569, 20.816], [4.629, 1.92, 18.408], [4.938, 3.207, 21.836], [9.495, 1.246, 21.836], [1.484, -0.103, 19.652], [10.906, 6.398, 17.906], [7.619, 4.581, 22.581], [6.885, 10.361, 20.707], [8.238, 0.798, 16.809], [10.575, 6.859, 21.799], [8.021, 7.572, 23.612], [6.746, 6.445, 22.66], [3.054, 6.753, 17.734], [10.689, 10.0, 21.545], [2.313, 3.381, 21.547], [2.79, 8.476, 23.5], [7.586, 2.003, 21.796], [3.16, 4.87, 15.886], [1.435, 6.751, 23.26], [2.532, 6.64, 21.562], [2.998, 1.536, 19.822], [9.34, 4.842, 18.324], [3.222, 4.937, 19.691], [2.701, 4.856, 23.57], [1.673, -0.136, 16.375], [8.528, 8.696, 19.921], [9.672, 3.145, 14.97], [9.782, 8.206, 18.374], [5.623, 6.62, 18.184], [9.528, 5.068, 21.801], [1.789, 1.411, 14.908], [1.737, 3.253, 19.492], [1.299, 1.431, 17.601], [1.878, 6.563, 19.571], [3.832, 5.001, 21.861], [1.321, 3.213, 23.241], [3.126, 3.245, 17.836], [9.191, 8.368, 22.207], [10.704, 1.248, 23.528], [1.876, 6.654, 16.038], [11.029, 4.972, 20.056], [2.983, 9.943, 18.137], [8.188, 10.162, 22.204], [4.388, 4.972, 17.711], [10.725, 5.039, 23.582], [3.778, 7.901, 19.951], [6.205, 8.216, 21.423], [8.476, 4.293, 20.061], [10.396, 10.116, 18.259], [4.75, 6.592, 22.922], [5.116, 10.349, 22.108], [1.171, 8.398, 16.342], [8.236, 6.672, 21.23], [9.546, 1.561, 18.276], [5.634, 1.378, 20.06], [8.438, 0.904, 19.744], [1.496, 10.098, 23.134], [8.584, 8.613, 16.631], [1.811, 2.435, 10.186], [1.701, 7.742, 11.556], [7.068, 6.86, 16.401], [9.887, 6.714, 11.094], [3.634, 1.006, 13.598], [4.711, 5.329, 14.286], [7.12, 2.681, 15.991], [10.195, 0.992, 13.693], [6.806, 10.393, 12.707], [10.294, 10.433, 15.613], [5.725, 1.711, 13.37], [1.552, 3.207, 16.076], [3.388, 9.908, 15.36], [6.538, 4.546, 13.168], [6.433, 3.012, 11.534], [5.394, 1.654, 16.67], [10.852, 3.567, 17.936], [0.632, 5.276, 15.18], [8.144, 10.235, 14.417]]}, "notes_on_the_results": {"known_limit": "Where our DFT code holds a lanthanide's 4f shell in the core, it uses pslibrary's PAW files with an added f projector. That projector was set by agreement with VASP, so a repeat in VASP isn't wholly independent. "}, "run_times": ["melt and quench of 2 cells with the learned potential PET-MAD, 64 runs (164 atoms): 2,912 to 4,964 s each on 4 vCPUs (AMD EPYC, Intel Xeon).", "r²SCAN relaxation in our DFT code, 128 runs (164 atoms): 131 to 1,145 s each on 16 vCPUs (AMD EPYC, Intel Xeon).", "HSE06 single point in our DFT code, 4 runs (164 atoms): 548 to 1,209 s each on 16 vCPUs (AMD EPYC, Intel Xeon)."]}